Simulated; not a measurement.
{"formula": "Hf11N12", "space_group": "P-1", "property": "Bader charges", "method": {"name": "r²SCAN, with Bader's analysis of the density", "program": "our DFT code", "known_error": "In our tests on over 100 crystals, our DFT code's and VASP's mean charges of an element differed by 0.01 e in the median, and by about 0.3 e at most, in perchlorates, where our DFT code's match a calculation with all the electrons."}, "notes": ["Sites are numbered by element in the order of the structure's list, and are given only where an element's atoms differ by 0.05 e or more.", "A Bader charge is not an oxidation state: in a salt it's usually smaller, and in an alloy it also counts how the atoms share the space.", "Our own script averages the atoms' charges, and gives any maximum of the density on a bond between two like atoms of a non-metal or metalloid to those atoms.", "Electrons between the atoms, as in an electride, count as an atom's unless the density has a maximum there.", "The values leave out spin–orbit coupling."], "values": {"mean_charges_e": {"Hf": 2.12, "N": -1.94}, "charges_of_unlike_sites_e": {"N1": -1.89, "N2": -1.99, "N3": -2.0, "N4": -1.89, "N5": -1.89, "N6": -1.99}, "mean_basin_volumes_Å3": {"Hf": 11.0, "N": 12.8}}, "structure": {"cell": {"a": 6.377, "b": 7.118, "c": 7.135, "alpha": 95.64, "beta": 102.88, "gamma": 116.6}, "sites": [["Hf", "1a", 0, 0, 0], ["Hf", "2i", 0.0074, 0.672, 0.675], ["Hf", "2i", 0.2512, 0.8356, 0.3188], ["Hf", "2i", 0.2553, 0.1648, 0.6762], ["Hf", "2i", 0.2612, 0.521, 0.9997], ["Hf", "2i", 0.4981, 0.3261, 0.3246], ["N", "2i", 0.1081, 0.7411, 0.9965], ["N", "2i", 0.1235, 0.4155, 0.6653], ["N", "2i", 0.1265, 0.0844, 0.3368], ["N", "2i", 0.3666, 0.2577, 0.0007], ["N", "2i", 0.3685, 0.9121, 0.6515], ["N", "2i", 0.3756, 0.5836, 0.3354]], "relaxed_in": "r²SCAN", "starting_structure": "a calculated one from the Open Quantum Materials Database"}, "ground_state": {"method": "r²SCAN", "program": "our DFT code", "energy_above_hull_meV_per_atom": 0, "magnetic_order": "none"}, "run_times": {"this_property": ["Our DFT code, r²SCAN single point with Bader charges (23 atoms, 880 k-points): 2.7 min on 16 vCPUs (AMD EPYC)."]}}